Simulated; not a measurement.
{"material": "amorphous Nb₀.₆Zr₀.₄O₂.₃ on 4H-SiC", "family": "amorphous insulators on GaN and silicon carbide", "design": {"channel": "4H-SiC", "host": "Nb", "guest": "Zr", "share": 0.4, "nitrogen": 0}, "what": "one periodic stack of amorphous Nb₀.₆Zr₀.₄O₂.₃ and 4H-SiC(0001), with two interfaces", "formula": "Nb18Zr12C120H24O81Si120", "method": "Quenched from the melt with the learned potential PET-MAD, and partly relaxed in r²SCAN with the channel's inner planes held. The barriers use this stack's line-up, HSE06 edges for the channel, and dielectric-dependent PBE0 edges for the vibrating glass. The channel is two mirrored halves, whose backs are capped with hydrogen and face each other across a gap.", "check_against_measurements": {"summary": "Barriers for holes were compared with 18 photoemission values from three groups, mostly of simple oxides on GaN. A change of insulator within one group's values was 0.63 eV off, against 1.03 eV for predicting no change, but among the metal oxides alone it was hardly better than predicting no change. Barriers for electrons failed the same check (1.6 eV off, no better than no change), and oxynitrides, the interface's own dipole and the other properties are unchecked.", "properties": {"barrier for holes": {"bar": "missed, with an error in a change of 0.63 eV, where 0.5 was allowed and predicting no change gives 1.03", "least_change_taken_as_resolved": "0.65 eV"}}, "failed": {"barrier for electrons": "an error in a change of 1.63 eV, against a bar of 0.50 and 1.60 for predicting no change"}}, "known_limit": "Against 12 measured cases on GaN and SiC, ten of this method's conduction edges were within about 0.8 eV, as often high as low. MgO's was about 3 eV too low, and that of an oxide of Al and Ti 1.5 eV too high. So a change in the barrier for electrons between insulators was no better than predicting none.", "caveats": ["By our own rule, a cell is partly crystallised if its cations' strongest Bragg peak is over half a perfect crystal's. Glassy ones have 0.15 to 0.4 of it, and some lie between.", "The hybrid's gaps of these glasses can miss those of real films by about 2 eV either way. Silica's is 9.9 eV against a measured 8.9 (Afanas'ev and Stesmans, 2000), and MgO's barriers on GaN are 2.3 eV for holes and 0.1 for electrons, against a measured 1.2 and 2.8 (Supardan and colleagues, 2019)."], "quench_ps": 13.8, "partly_crystallised": false, "strongest_bragg_peak_of_the_cations": 0.245, "barriers_ev": {"electrons": -0.011, "holes": 2.048}, "r2scan_gap_at_one_k_point_ev": 2.089, "largest_force_left_ev_angstrom": 0.151, "structure_from_learned_potential": {"lattice_angstrom": [[9.228, 5.328, 0.0], [-9.228, 5.328, 0.0], [0.0, 0.0, 46.53]], "sites_fractional": [["Si", 0.0007, 0.5024, 0.5881], ["Si", 0.1656, 0.8352, 0.5894], ["Si", 0.9988, 0.9984, 0.5895], ["Si", 0.1725, 0.3384, 0.5909], ["Si", 0.3352, 0.6696, 0.5892], ["Si", 0.3363, 0.1697, 0.5896], ["Si", 0.5001, 0.5036, 0.5899], ["Si", 0.6687, 0.8379, 0.5894], ["Si", 0.5011, 0.0044, 0.5893], ["Si", 0.6708, 0.3384, 0.5893], ["Si", 0.8344, 0.6699, 0.5897], ["Si", 0.8391, 0.1726, 0.5871], ["C", 0.1683, 0.6698, 0.5757], ["C", 0.3334, 0.0013, 0.5757], ["C", 0.1672, 0.1682, 0.577], ["C", 0.3349, 0.5035, 0.5756], ["C", 0.5021, 0.8374, 0.576], ["C", 0.5029, 0.3374, 0.576], ["C", 0.6675, 0.6702, 0.5765], ["C", 0.8349, 0.0024, 0.5751], ["C", 0.6686, 0.17, 0.5758], ["C", 0.8342, 0.5034, 0.5753], ["C", 0.001, 0.8345, 0.5755], ["C", 0.0059, 0.3379, 0.5754], ["Si", 0.1669, 0.6673, 0.535], ["Si", 0.333, 1.0, 0.5351], ["Si", 0.1666, 0.167, 0.5357], ["Si", 0.3333, 0.5003, 0.5352], ["Si", 0.5004, 0.834, 0.5351], ["Si", 0.5005, 0.3342, 0.5353], ["Si", 0.6666, 0.6672, 0.5354], ["Si", 0.8335, 0.0, 0.5348], ["Si", 0.6665, 0.1671, 0.5349], ["Si", 0.8331, 0.5006, 0.5349], ["Si", 0.0003, 0.8335, 0.535], ["Si", 0.0017, 0.3342, 0.5349], ["C", 0.1667, 0.5, 0.5214], ["C", 0.3333, 0.8333, 0.5214], ["C", 0.1667, 1.0, 0.5214], ["C", 0.3333, 0.3333, 0.5214], ["C", 0.5, 0.6667, 0.5214], ["C", 0.5, 0.1667, 0.5214], ["C", 0.6667, 0.5, 0.5214], ["C", 0.8333, 0.8333, 0.5214], ["C", 0.6667, 1.0, 0.5214], ["C", 0.8333, 0.3333, 0.5214], ["C", 0.0, 0.6667, 0.5214], ["C", 0.0, 0.1667, 0.5214], ["Si", 0.1667, 0.5, 0.4807], ["Si", 0.3333, 0.8333, 0.4807], ["Si", 0.1667, 1.0, 0.4807], ["Si", 0.3333, 0.3333, 0.4807], ["Si", 0.5, 0.6667, 0.4807], ["Si", 0.5, 0.1667, 0.4807], ["Si", 0.6667, 0.5, 0.4807], ["Si", 0.8333, 0.8333, 0.4807], ["Si", 0.6667, 1.0, 0.4807], ["Si", 0.8333, 0.3333, 0.4807], ["Si", 0.0, 0.6667, 0.4807], ["Si", 0.0, 0.1667, 0.4807], ["C", 0.1667, 0.6667, 0.4672], ["C", 0.3333, 0.0, 0.4672], ["C", 0.1667, 0.1667, 0.4672], ["C", 0.3333, 0.5, 0.4672], ["C", 0.5, 0.8333, 0.4672], ["C", 0.5, 0.3333, 0.4672], ["C", 0.6667, 0.6667, 0.4672], ["C", 0.8333, 0.0, 0.4672], ["C", 0.6667, 0.1667, 0.4672], ["C", 0.8333, 0.5, 0.4672], ["C", 0.0, 0.8333, 0.4672], ["C", 0.0, 0.3333, 0.4672], ["Si", 0.1667, 0.6667, 0.4266], ["Si", 0.3333, 0.0, 0.4266], ["Si", 0.1667, 0.1667, 0.4266], ["Si", 0.3333, 0.5, 0.4266], ["Si", 0.5, 0.8333, 0.4266], ["Si", 0.5, 0.3333, 0.4266], ["Si", 0.6667, 0.6667, 0.4266], ["Si", 0.8333, 0.0, 0.4266], ["Si", 0.6667, 0.1667, 0.4266], ["Si", 0.8333, 0.5, 0.4266], ["Si", 0.0, 0.8333, 0.4266], ["Si", 0.0, 0.3333, 0.4266], ["C", 1.0, 0.5, 0.4132], ["C", 0.1667, 0.8333, 0.4132], ["C", 0.0, 0.0, 0.4132], ["C", 0.1667, 0.3333, 0.4132], ["C", 0.3333, 0.6667, 0.4132], ["C", 0.3333, 0.1667, 0.4132], ["C", 0.5, 0.5, 0.4132], ["C", 0.6667, 0.8333, 0.4132], ["C", 0.5, 1.0, 0.4132], ["C", 0.6667, 0.3333, 0.4132], ["C", 0.8333, 0.6667, 0.4132], ["C", 0.8333, 0.1667, 0.4132], ["Si", 1.0, 0.5, 0.3725], ["Si", 0.1667, 0.8333, 0.3725], ["Si", 0.0, 0.0, 0.3725], ["Si", 0.1667, 0.3333, 0.3725], ["Si", 0.3333, 0.6667, 0.3725], ["Si", 0.3333, 0.1667, 0.3725], ["Si", 0.5, 0.5, 0.3725], ["Si", 0.6667, 0.8333, 0.3725], ["Si", 0.5, 1.0, 0.3725], ["Si", 0.6667, 0.3333, 0.3725], ["Si", 0.8333, 0.6667, 0.3725], ["Si", 0.8333, 0.1667, 0.3725], ["C", 0.1667, 0.6667, 0.359], ["C", 0.3333, 0.0, 0.359], ["C", 0.1667, 0.1667, 0.359], ["C", 0.3333, 0.5, 0.359], ["C", 0.5, 0.8333, 0.359], ["C", 0.5, 0.3333, 0.359], ["C", 0.6667, 0.6667, 0.359], ["C", 0.8333, 0.0, 0.359], ["C", 0.6667, 0.1667, 0.359], ["C", 0.8333, 0.5, 0.359], ["C", 0.0, 0.8333, 0.359], ["C", 0.0, 0.3333, 0.359], ["H", 0.1667, 0.6667, 0.336], ["H", 0.3333, 0.0, 0.336], ["H", 0.1667, 0.1667, 0.336], ["H", 0.3333, 0.5, 0.336], ["H", 0.5, 0.8333, 0.336], ["H", 0.5, 0.3333, 0.336], ["H", 0.6667, 0.6667, 0.336], ["H", 0.8333, 0.0, 0.336], ["H", 0.6667, 0.1667, 0.336], ["H", 0.8333, 0.5, 0.336], ["H", 0.0, 0.8333, 0.336], ["H", 0.0, 0.3333, 0.336], ["Si", 0.9987, 0.507, 0.0003], ["Si", 0.1688, 0.8372, 0.0003], ["Si", 0.0027, 0.0106, 0.999], ["Si", 0.1685, 0.3417, 0.0026], ["Si", 0.3335, 0.6696, 0.9991], ["Si", 0.3309, 0.1673, 0.0019], ["Si", 0.4944, 0.5046, 0.9991], ["Si", 0.6667, 0.8407, 0.9997], ["Si", 0.4961, 0.0004, 0.9986], ["Si", 0.6579, 0.3341, 0.998], ["Si", 0.8327, 0.6695, 0.9985], ["Si", 0.836, 0.176, 0.0008], ["C", 0.1674, 0.6699, 0.0136], ["C", 0.3336, 0.002, 0.0144], ["C", 0.1658, 0.1715, 0.0142], ["C", 0.3337, 0.5065, 0.0145], ["C", 0.4991, 0.8361, 0.013], ["C", 0.4971, 0.3384, 0.0133], ["C", 0.666, 0.671, 0.0117], ["C", 0.8346, 0.0059, 0.0131], ["C", 0.6641, 0.1693, 0.0119], ["C", 0.828, 0.5009, 0.0127], ["C", 0.9997, 0.8394, 0.0118], ["C", 0.0003, 0.3406, 0.0144], ["Si", 0.1672, 0.6671, 0.054], ["Si", 0.3337, 0.9999, 0.0543], ["Si", 0.1662, 0.1669, 0.0545], ["Si", 0.3338, 0.5015, 0.0545], ["Si", 0.4995, 0.8337, 0.0537], ["Si", 0.5, 0.3347, 0.0539], ["Si", 0.6665, 0.6672, 0.0533], ["Si", 0.8336, 0.0008, 0.0539], ["Si", 0.6658, 0.1672, 0.0534], ["Si", 0.8319, 0.4998, 0.0535], ["Si", 0.9998, 0.8345, 0.0534], ["Si", 0.9999, 0.3349, 0.0545], ["C", 0.1667, 0.5, 0.0675], ["C", 0.3333, 0.8333, 0.0675], ["C", 0.1667, 1.0, 0.0675], ["C", 0.3333, 0.3333, 0.0675], ["C", 0.5, 0.6667, 0.0675], ["C", 0.5, 0.1667, 0.0675], ["C", 0.6667, 0.5, 0.0675], ["C", 0.8333, 0.8333, 0.0675], ["C", 0.6667, 1.0, 0.0675], ["C", 0.8333, 0.3333, 0.0675], ["C", 0.0, 0.6667, 0.0675], ["C", 0.0, 0.1667, 0.0675], ["Si", 0.1667, 0.5, 0.1082], ["Si", 0.3333, 0.8333, 0.1082], ["Si", 0.1667, 1.0, 0.1082], ["Si", 0.3333, 0.3333, 0.1082], ["Si", 0.5, 0.6667, 0.1082], ["Si", 0.5, 0.1667, 0.1082], ["Si", 0.6667, 0.5, 0.1082], ["Si", 0.8333, 0.8333, 0.1082], ["Si", 0.6667, 1.0, 0.1082], ["Si", 0.8333, 0.3333, 0.1082], ["Si", 0.0, 0.6667, 0.1082], ["Si", 0.0, 0.1667, 0.1082], ["C", 0.1667, 0.6667, 0.1218], ["C", 0.3333, 0.0, 0.1218], ["C", 0.1667, 0.1667, 0.1218], ["C", 0.3333, 0.5, 0.1218], ["C", 0.5, 0.8333, 0.1218], ["C", 0.5, 0.3333, 0.1218], ["C", 0.6667, 0.6667, 0.1218], ["C", 0.8333, 0.0, 0.1218], ["C", 0.6667, 0.1667, 0.1218], ["C", 0.8333, 0.5, 0.1218], ["C", 0.0, 0.8333, 0.1218], ["C", 0.0, 0.3333, 0.1218], ["Si", 0.1667, 0.6667, 0.1623], ["Si", 0.3333, 0.0, 0.1623], ["Si", 0.1667, 0.1667, 0.1623], ["Si", 0.3333, 0.5, 0.1623], ["Si", 0.5, 0.8333, 0.1623], ["Si", 0.5, 0.3333, 0.1623], ["Si", 0.6667, 0.6667, 0.1623], ["Si", 0.8333, 0.0, 0.1623], ["Si", 0.6667, 0.1667, 0.1623], ["Si", 0.8333, 0.5, 0.1623], ["Si", 0.0, 0.8333, 0.1623], ["Si", 0.0, 0.3333, 0.1623], ["C", 1.0, 0.5, 0.1758], ["C", 0.1667, 0.8333, 0.1758], ["C", 0.0, 0.0, 0.1758], ["C", 0.1667, 0.3333, 0.1758], ["C", 0.3333, 0.6667, 0.1758], ["C", 0.3333, 0.1667, 0.1758], ["C", 0.5, 0.5, 0.1758], ["C", 0.6667, 0.8333, 0.1758], ["C", 0.5, 1.0, 0.1758], ["C", 0.6667, 0.3333, 0.1758], ["C", 0.8333, 0.6667, 0.1758], ["C", 0.8333, 0.1667, 0.1758], ["Si", 1.0, 0.5, 0.2164], ["Si", 0.1667, 0.8333, 0.2164], ["Si", 0.0, 0.0, 0.2164], ["Si", 0.1667, 0.3333, 0.2164], ["Si", 0.3333, 0.6667, 0.2164], ["Si", 0.3333, 0.1667, 0.2164], ["Si", 0.5, 0.5, 0.2164], ["Si", 0.6667, 0.8333, 0.2164], ["Si", 0.5, 1.0, 0.2164], ["Si", 0.6667, 0.3333, 0.2164], ["Si", 0.8333, 0.6667, 0.2164], ["Si", 0.8333, 0.1667, 0.2164], ["C", 0.1667, 0.6667, 0.23], ["C", 0.3333, 0.0, 0.23], ["C", 0.1667, 0.1667, 0.23], ["C", 0.3333, 0.5, 0.23], ["C", 0.5, 0.8333, 0.23], ["C", 0.5, 0.3333, 0.23], ["C", 0.6667, 0.6667, 0.23], ["C", 0.8333, 0.0, 0.23], ["C", 0.6667, 0.1667, 0.23], ["C", 0.8333, 0.5, 0.23], ["C", 0.0, 0.8333, 0.23], ["C", 0.0, 0.3333, 0.23], ["H", 0.1667, 0.6667, 0.253], ["H", 0.3333, 0.0, 0.253], ["H", 0.1667, 0.1667, 0.253], ["H", 0.3333, 0.5, 0.253], ["H", 0.5, 0.8333, 0.253], ["H", 0.5, 0.3333, 0.253], ["H", 0.6667, 0.6667, 0.253], ["H", 0.8333, 0.0, 0.253], ["H", 0.6667, 0.1667, 0.253], ["H", 0.8333, 0.5, 0.253], ["H", 0.0, 0.8333, 0.253], ["H", 0.0, 0.3333, 0.253], ["O", 0.9937, 0.9727, 0.7397], ["Zr", 0.6974, 0.1491, 0.8154], ["O", 0.852, 0.1789, 0.6225], ["O", 0.7755, 0.7591, 0.7955], ["O", 0.5589, 0.7199, 0.8507], ["O", 0.6964, 0.227, 0.8561], ["O", 0.6268, 0.3222, 0.963], ["O", 0.3382, 0.6838, 0.6244], ["O", 0.7, 0.0594, 0.6734], ["O", 0.5316, 0.9679, 0.842], ["O", 0.262, 0.6246, 0.9126], ["Zr", 0.324, 0.831, 0.6484], ["O", 0.1538, 0.5397, 0.7399], ["O", 0.1544, 0.3367, 0.9162], ["O", 0.3532, 0.1746, 0.6241], ["Zr", 0.9488, 0.8165, 0.6576], ["O", 0.164, 0.8341, 0.6257], ["O", 0.4048, 0.1679, 0.8507], ["O", 0.5018, 0.5099, 0.8011], ["Nb", 0.732, 0.84, 0.8249], ["O", 0.8621, 0.1956, 0.9657], ["O", 0.1946, 0.3199, 0.6866], ["O", 0.8093, 0.0384, 0.8212], ["Nb", 0.0124, 0.2012, 0.9414], ["O", 0.8338, 0.2792, 0.7831], ["O", 0.9298, 0.0114, 0.6741], ["Nb", 0.805, 0.0237, 0.6478], ["Nb", 0.1448, 0.6792, 0.7611], ["O", 0.4672, 0.4667, 0.7414], ["O", 0.4707, 0.5115, 0.9644], ["Zr", 0.5036, 0.2012, 0.6544], ["O", 0.0922, 0.7235, 0.9144], ["Nb", 0.5806, 0.634, 0.7696], ["Zr", 0.4917, 0.3352, 0.823], ["O", 0.9294, 0.1752, 0.7172], ["Nb", 0.9245, 0.5942, 0.9344], ["O", 0.179, 0.8324, 0.9657], ["O", 0.2602, 0.733, 0.795], ["O", 0.5545, 0.7871, 0.7969], ["Nb", 0.3859, 0.2591, 0.7517], ["O", 0.3376, 0.6691, 0.9633], ["Zr", 0.7654, 0.4096, 0.8794], ["O", 0.0668, 0.7713, 0.7339], ["Zr", 0.3965, 0.7644, 0.8287], ["O", 0.8358, 0.3831, 0.7303], ["O", 0.5499, 0.0294, 0.7867], ["Zr", 0.4751, 0.0655, 0.8743], ["O", 0.818, 0.7894, 0.8565], ["O", 0.7261, 0.8152, 0.908], ["O", 0.8173, 0.7539, 0.6944], ["Nb", 0.2444, 0.902, 0.7088], ["O", 0.9614, 0.5791, 0.7781], ["O", 0.193, 0.3522, 0.626], ["O", 0.2934, 0.1009, 0.7253], ["O", 0.9955, 0.5231, 0.9653], ["Nb", 0.1669, 0.6355, 0.8774], ["Nb", 0.8515, 0.7853, 0.7329], ["O", 0.3342, 0.8627, 0.7421], ["O", 0.2552, 0.578, 0.8504], ["Nb", 0.3454, 0.4244, 0.6566], ["O", 0.4829, 0.9879, 0.9634], ["O", 0.5916, 0.2443, 0.9032], ["O", 0.6887, 0.3057, 0.6789], ["O", 0.3977, 0.0133, 0.6775], ["O", 0.3909, 0.329, 0.9228], ["O", 0.1164, 0.9438, 0.686], ["Nb", 0.459, 0.2151, 0.9353], ["O", 0.6776, 0.8574, 0.6254], ["O", 0.6178, 0.4742, 0.859], ["O", 0.4924, 0.0075, 0.6251], ["Nb", 0.6846, 0.9351, 0.9267], ["O", 0.9424, 0.6251, 0.6712], ["O", 0.5769, 0.2994, 0.7523], ["O", 0.6367, 0.0671, 0.7281], ["O", 0.3496, 0.0243, 0.915], ["Nb", 0.8662, 0.4443, 0.656], ["O", 0.1698, 0.3521, 0.9674], ["O", 0.8575, 0.1041, 0.9146], ["O", 0.6726, 0.8626, 0.9644], ["Nb", 0.6606, 0.6519, 0.8794], ["O", 0.702, 0.8247, 0.745], ["Nb", 0.7893, 0.2151, 0.7068], ["O", 0.8414, 0.6654, 0.9634], ["O", 0.284, 0.826, 0.8648], ["O", 0.487, 0.5044, 0.6248], ["O", 0.3476, 0.2179, 0.79], ["O", 0.2101, 0.2833, 0.7402], ["Zr", 0.0905, 0.1245, 0.7084], ["O", 0.438, 0.3297, 0.6721], ["O", 0.327, 0.155, 0.9674], ["O", 0.9452, 0.3559, 0.676], ["Zr", 0.3116, 0.83, 0.9358], ["O", 0.3964, 0.5774, 0.6824], ["O", 0.6803, 0.3382, 0.6249], ["Zr", 0.538, 0.9023, 0.7555], ["O", 0.7739, 0.5895, 0.9043], ["O", 0.2347, 0.7494, 0.6865], ["Nb", 0.7806, 0.4034, 0.7672], ["O", 0.4334, 0.67, 0.7496], ["O", 0.9743, 0.5368, 0.8646], ["Nb", 0.3428, 0.4948, 0.9323], ["O", 0.8749, 0.4211, 0.9162], ["O", 0.4817, 0.5836, 0.9046], ["O", 0.6599, 0.3393, 0.8065], ["O", 0.9767, 0.9772, 0.6243], ["O", 0.0148, 0.05, 0.9632], ["O", 0.9902, 0.4977, 0.6228], ["Zr", 0.2981, 0.4863, 0.7219], ["O", 0.7403, 0.5995, 0.7537], ["O", 0.5204, 0.9151, 0.9095], ["O", 0.8388, 0.6767, 0.6245]]}, "structure_after_r2scan": {"lattice_angstrom": [[9.228, 5.328, 0.0], [-9.228, 5.328, 0.0], [0.0, 0.0, 46.53]], "sites_fractional": [["Si", 0.0006, 0.4972, 0.588], ["Si", 0.1639, 0.8305, 0.5893], ["Si", 0.9999, 0.9974, 0.5889], ["Si", 0.1715, 0.3335, 0.5905], ["Si", 0.3349, 0.6652, 0.5883], ["Si", 0.3356, 0.1665, 0.5901], ["Si", 0.4994, 0.4988, 0.5898], ["Si", 0.6672, 0.833, 0.5881], ["Si", 0.4994, 0.9997, 0.5889], ["Si", 0.6703, 0.3337, 0.5895], ["Si", 0.8337, 0.6668, 0.5895], ["Si", 0.8374, 0.1676, 0.5877], ["C", 0.1672, 0.6659, 0.5757], ["C", 0.3319, 0.9981, 0.576], ["C", 0.168, 0.1655, 0.5765], ["C", 0.3345, 0.4993, 0.5755], ["C", 0.5011, 0.8339, 0.5755], ["C", 0.5027, 0.3333, 0.5763], ["C", 0.6664, 0.6657, 0.5762], ["C", 0.8342, 0.9993, 0.5749], ["C", 0.6679, 0.166, 0.5759], ["C", 0.8341, 0.5002, 0.5757], ["C", 0.0003, 0.8319, 0.5755], ["C", 0.0043, 0.3327, 0.5754], ["Si", 0.1666, 0.6666, 0.535], ["Si", 0.3326, 0.9995, 0.5352], ["Si", 0.1669, 0.1665, 0.5355], ["Si", 0.3332, 0.4995, 0.5351], ["Si", 0.5003, 0.8336, 0.5348], ["Si", 0.5005, 0.3334, 0.5354], ["Si", 0.6663, 0.6661, 0.5352], ["Si", 0.8335, 0.9998, 0.5346], ["Si", 0.6665, 0.1664, 0.535], ["Si", 0.833, 0.5, 0.5351], ["Si", 0.0003, 0.833, 0.535], ["Si", 0.0014, 0.3331, 0.5349], ["C", 0.1667, 0.5, 0.5214], ["C", 0.3333, 0.8333, 0.5214], ["C", 0.1667, 1.0, 0.5214], ["C", 0.3333, 0.3333, 0.5214], ["C", 0.5, 0.6667, 0.5214], ["C", 0.5, 0.1667, 0.5214], ["C", 0.6667, 0.5, 0.5214], ["C", 0.8333, 0.8333, 0.5214], ["C", 0.6667, 1.0, 0.5214], ["C", 0.8333, 0.3333, 0.5214], ["C", 0.0, 0.6667, 0.5214], ["C", 0.0, 0.1667, 0.5214], ["Si", 0.1667, 0.5, 0.4807], ["Si", 0.3333, 0.8333, 0.4807], ["Si", 0.1667, 1.0, 0.4807], ["Si", 0.3333, 0.3333, 0.4807], ["Si", 0.5, 0.6667, 0.4807], ["Si", 0.5, 0.1667, 0.4807], ["Si", 0.6667, 0.5, 0.4807], ["Si", 0.8333, 0.8333, 0.4807], ["Si", 0.6667, 1.0, 0.4807], ["Si", 0.8333, 0.3333, 0.4807], ["Si", 0.0, 0.6667, 0.4807], ["Si", 0.0, 0.1667, 0.4807], ["C", 0.1667, 0.6667, 0.4672], ["C", 0.3333, 0.0, 0.4672], ["C", 0.1667, 0.1667, 0.4672], ["C", 0.3333, 0.5, 0.4672], ["C", 0.5, 0.8333, 0.4672], ["C", 0.5, 0.3333, 0.4672], ["C", 0.6667, 0.6667, 0.4672], ["C", 0.8333, 0.0, 0.4672], ["C", 0.6667, 0.1667, 0.4672], ["C", 0.8333, 0.5, 0.4672], ["C", 0.0, 0.8333, 0.4672], ["C", 0.0, 0.3333, 0.4672], ["Si", 0.1667, 0.6667, 0.4266], ["Si", 0.3333, 0.0, 0.4266], ["Si", 0.1667, 0.1667, 0.4266], ["Si", 0.3333, 0.5, 0.4266], ["Si", 0.5, 0.8333, 0.4266], ["Si", 0.5, 0.3333, 0.4266], ["Si", 0.6667, 0.6667, 0.4266], ["Si", 0.8333, 0.0, 0.4266], ["Si", 0.6667, 0.1667, 0.4266], ["Si", 0.8333, 0.5, 0.4266], ["Si", 0.0, 0.8333, 0.4266], ["Si", 0.0, 0.3333, 0.4266], ["C", 1.0, 0.5, 0.4132], ["C", 0.1667, 0.8333, 0.4132], ["C", 0.0, 0.0, 0.4132], ["C", 0.1667, 0.3333, 0.4132], ["C", 0.3333, 0.6667, 0.4132], ["C", 0.3333, 0.1667, 0.4132], ["C", 0.5, 0.5, 0.4132], ["C", 0.6667, 0.8333, 0.4132], ["C", 0.5, 1.0, 0.4132], ["C", 0.6667, 0.3333, 0.4132], ["C", 0.8333, 0.6667, 0.4132], ["C", 0.8333, 0.1667, 0.4132], ["Si", 1.0, 0.5, 0.3725], ["Si", 0.1667, 0.8333, 0.3725], ["Si", 0.0, 0.0, 0.3725], ["Si", 0.1667, 0.3333, 0.3725], ["Si", 0.3333, 0.6667, 0.3725], ["Si", 0.3333, 0.1667, 0.3725], ["Si", 0.5, 0.5, 0.3725], ["Si", 0.6667, 0.8333, 0.3725], ["Si", 0.5, 1.0, 0.3725], ["Si", 0.6667, 0.3333, 0.3725], ["Si", 0.8333, 0.6667, 0.3725], ["Si", 0.8333, 0.1667, 0.3725], ["C", 0.1667, 0.6667, 0.359], ["C", 0.3333, 0.0, 0.359], ["C", 0.1667, 0.1667, 0.359], ["C", 0.3333, 0.5, 0.359], ["C", 0.5, 0.8333, 0.359], ["C", 0.5, 0.3333, 0.359], ["C", 0.6667, 0.6667, 0.359], ["C", 0.8333, 0.0, 0.359], ["C", 0.6667, 0.1667, 0.359], ["C", 0.8333, 0.5, 0.359], ["C", 0.0, 0.8333, 0.359], ["C", 0.0, 0.3333, 0.359], ["H", 0.1667, 0.6667, 0.336], ["H", 0.3333, 0.0, 0.336], ["H", 0.1667, 0.1667, 0.336], ["H", 0.3333, 0.5, 0.336], ["H", 0.5, 0.8333, 0.336], ["H", 0.5, 0.3333, 0.336], ["H", 0.6667, 0.6667, 0.336], ["H", 0.8333, 0.0, 0.336], ["H", 0.6667, 0.1667, 0.336], ["H", 0.8333, 0.5, 0.336], ["H", 0.0, 0.8333, 0.336], ["H", 0.0, 0.3333, 0.336], ["Si", 0.9995, 0.5015, 0.0014], ["Si", 0.1667, 0.8332, 0.0003], ["Si", 0.9999, 0.0022, 0.0002], ["Si", 0.1666, 0.3366, 0.001], ["Si", 0.3326, 0.6693, 0.0002], ["Si", 0.3301, 0.1637, 0.0012], ["Si", 0.4922, 0.4976, 0.9981], ["Si", 0.6657, 0.8352, 0.0001], ["Si", 0.4959, 0.9997, 0.9992], ["Si", 0.6602, 0.3292, 0.9987], ["Si", 0.8325, 0.6622, 0.9977], ["Si", 0.8359, 0.1707, 0.0008], ["C", 0.1661, 0.6675, 0.0143], ["C", 0.3318, 0.9989, 0.0144], ["C", 0.1652, 0.1677, 0.0137], ["C", 0.3322, 0.5023, 0.0135], ["C", 0.5, 0.8354, 0.0132], ["C", 0.4973, 0.3343, 0.0129], ["C", 0.6647, 0.665, 0.0109], ["C", 0.833, 0.0008, 0.0134], ["C", 0.6652, 0.1657, 0.0125], ["C", 0.8286, 0.4965, 0.0129], ["C", 0.9974, 0.8328, 0.0119], ["C", 0.0007, 0.3357, 0.0144], ["Si", 0.1669, 0.6668, 0.0543], ["Si", 0.3332, 0.9994, 0.0543], ["Si", 0.1663, 0.1666, 0.0542], ["Si", 0.3332, 0.5004, 0.054], ["Si", 0.5, 0.834, 0.0539], ["Si", 0.4998, 0.334, 0.0537], ["Si", 0.6661, 0.6657, 0.0531], ["Si", 0.8332, 1.0, 0.0541], ["Si", 0.6662, 0.1663, 0.0536], ["Si", 0.8318, 0.499, 0.0537], ["Si", 0.9993, 0.833, 0.0535], ["Si", 0.0003, 0.3339, 0.0545], ["C", 0.1667, 0.5, 0.0675], ["C", 0.3333, 0.8333, 0.0675], ["C", 0.1667, 1.0, 0.0675], ["C", 0.3333, 0.3333, 0.0675], ["C", 0.5, 0.6667, 0.0675], ["C", 0.5, 0.1667, 0.0675], ["C", 0.6667, 0.5, 0.0675], ["C", 0.8333, 0.8333, 0.0675], ["C", 0.6667, 1.0, 0.0675], ["C", 0.8333, 0.3333, 0.0675], ["C", 0.0, 0.6667, 0.0675], ["C", 0.0, 0.1667, 0.0675], ["Si", 0.1667, 0.5, 0.1082], ["Si", 0.3333, 0.8333, 0.1082], ["Si", 0.1667, 1.0, 0.1082], ["Si", 0.3333, 0.3333, 0.1082], ["Si", 0.5, 0.6667, 0.1082], ["Si", 0.5, 0.1667, 0.1082], ["Si", 0.6667, 0.5, 0.1082], ["Si", 0.8333, 0.8333, 0.1082], ["Si", 0.6667, 1.0, 0.1082], ["Si", 0.8333, 0.3333, 0.1082], ["Si", 0.0, 0.6667, 0.1082], ["Si", 0.0, 0.1667, 0.1082], ["C", 0.1667, 0.6667, 0.1218], ["C", 0.3333, 0.0, 0.1218], ["C", 0.1667, 0.1667, 0.1218], ["C", 0.3333, 0.5, 0.1218], ["C", 0.5, 0.8333, 0.1218], ["C", 0.5, 0.3333, 0.1218], ["C", 0.6667, 0.6667, 0.1218], ["C", 0.8333, 0.0, 0.1218], ["C", 0.6667, 0.1667, 0.1218], ["C", 0.8333, 0.5, 0.1218], ["C", 0.0, 0.8333, 0.1218], ["C", 0.0, 0.3333, 0.1218], ["Si", 0.1667, 0.6667, 0.1623], ["Si", 0.3333, 0.0, 0.1623], ["Si", 0.1667, 0.1667, 0.1623], ["Si", 0.3333, 0.5, 0.1623], ["Si", 0.5, 0.8333, 0.1623], ["Si", 0.5, 0.3333, 0.1623], ["Si", 0.6667, 0.6667, 0.1623], ["Si", 0.8333, 0.0, 0.1623], ["Si", 0.6667, 0.1667, 0.1623], ["Si", 0.8333, 0.5, 0.1623], ["Si", 0.0, 0.8333, 0.1623], ["Si", 0.0, 0.3333, 0.1623], ["C", 1.0, 0.5, 0.1758], ["C", 0.1667, 0.8333, 0.1758], ["C", 0.0, 0.0, 0.1758], ["C", 0.1667, 0.3333, 0.1758], ["C", 0.3333, 0.6667, 0.1758], ["C", 0.3333, 0.1667, 0.1758], ["C", 0.5, 0.5, 0.1758], ["C", 0.6667, 0.8333, 0.1758], ["C", 0.5, 1.0, 0.1758], ["C", 0.6667, 0.3333, 0.1758], ["C", 0.8333, 0.6667, 0.1758], ["C", 0.8333, 0.1667, 0.1758], ["Si", 1.0, 0.5, 0.2164], ["Si", 0.1667, 0.8333, 0.2164], ["Si", 0.0, 0.0, 0.2164], ["Si", 0.1667, 0.3333, 0.2164], ["Si", 0.3333, 0.6667, 0.2164], ["Si", 0.3333, 0.1667, 0.2164], ["Si", 0.5, 0.5, 0.2164], ["Si", 0.6667, 0.8333, 0.2164], ["Si", 0.5, 1.0, 0.2164], ["Si", 0.6667, 0.3333, 0.2164], ["Si", 0.8333, 0.6667, 0.2164], ["Si", 0.8333, 0.1667, 0.2164], ["C", 0.1667, 0.6667, 0.23], ["C", 0.3333, 0.0, 0.23], ["C", 0.1667, 0.1667, 0.23], ["C", 0.3333, 0.5, 0.23], ["C", 0.5, 0.8333, 0.23], ["C", 0.5, 0.3333, 0.23], ["C", 0.6667, 0.6667, 0.23], ["C", 0.8333, 0.0, 0.23], ["C", 0.6667, 0.1667, 0.23], ["C", 0.8333, 0.5, 0.23], ["C", 0.0, 0.8333, 0.23], ["C", 0.0, 0.3333, 0.23], ["H", 0.1667, 0.6667, 0.253], ["H", 0.3333, 0.0, 0.253], ["H", 0.1667, 0.1667, 0.253], ["H", 0.3333, 0.5, 0.253], ["H", 0.5, 0.8333, 0.253], ["H", 0.5, 0.3333, 0.253], ["H", 0.6667, 0.6667, 0.253], ["H", 0.8333, 0.0, 0.253], ["H", 0.6667, 0.1667, 0.253], ["H", 0.8333, 0.5, 0.253], ["H", 0.0, 0.8333, 0.253], ["H", 0.0, 0.3333, 0.253], ["O", 0.9935, 0.9318, 0.7417], ["Zr", 0.6961, 0.0993, 0.8162], ["O", 0.8467, 0.1673, 0.6233], ["O", 0.7892, 0.7197, 0.794], ["O", 0.5626, 0.6704, 0.8491], ["O", 0.6977, 0.1794, 0.8572], ["O", 0.6347, 0.3077, 0.9635], ["O", 0.3403, 0.6768, 0.6234], ["O", 0.7097, 0.0249, 0.6729], ["O", 0.535, 0.9193, 0.8432], ["O", 0.247, 0.5382, 0.912], ["Zr", 0.3204, 0.8158, 0.6475], ["O", 0.152, 0.4939, 0.7388], ["O", 0.1556, 0.2571, 0.915], ["O", 0.3502, 0.1734, 0.6251], ["Zr", 0.9455, 0.7782, 0.6598], ["O", 0.1596, 0.8227, 0.6258], ["O", 0.4059, 0.1163, 0.8521], ["O", 0.5075, 0.461, 0.8013], ["Nb", 0.7378, 0.7939, 0.8234], ["O", 0.8632, 0.1842, 0.9659], ["O", 0.1999, 0.2587, 0.6847], ["O", 0.8108, 0.9914, 0.8204], ["Nb", 0.0045, 0.1712, 0.9419], ["O", 0.8276, 0.2277, 0.783], ["O", 0.9135, 0.9528, 0.6745], ["Nb", 0.8176, 0.0009, 0.6453], ["Nb", 0.1436, 0.6298, 0.7614], ["O", 0.4637, 0.4157, 0.7411], ["O", 0.4636, 0.4898, 0.9627], ["Zr", 0.5062, 0.1806, 0.6541], ["O", 0.1008, 0.6802, 0.9149], ["Nb", 0.578, 0.5801, 0.7693], ["Zr", 0.4874, 0.2823, 0.8245], ["O", 0.929, 0.1331, 0.7161], ["Nb", 0.924, 0.5642, 0.9349], ["O", 0.1747, 0.8284, 0.9655], ["O", 0.264, 0.6846, 0.7945], ["O", 0.5562, 0.7345, 0.7968], ["Nb", 0.3777, 0.2109, 0.7537], ["O", 0.3383, 0.6831, 0.9652], ["Zr", 0.7685, 0.3621, 0.8814], ["O", 0.0709, 0.7321, 0.7362], ["Zr", 0.3982, 0.7157, 0.8293], ["O", 0.8229, 0.3317, 0.7304], ["O", 0.5496, 0.9742, 0.7875], ["Zr", 0.4801, 0.0184, 0.8757], ["O", 0.8208, 0.7431, 0.8552], ["O", 0.7255, 0.7694, 0.9072], ["O", 0.8264, 0.7096, 0.699], ["Nb", 0.2512, 0.8659, 0.7096], ["O", 0.9602, 0.5252, 0.778], ["O", 0.191, 0.3398, 0.6256], ["O", 0.2915, 0.0538, 0.7276], ["O", 0.0009, 0.5105, 0.9665], ["Nb", 0.1715, 0.5782, 0.8785], ["Nb", 0.8611, 0.7398, 0.7368], ["O", 0.3363, 0.8103, 0.7407], ["O", 0.2573, 0.5275, 0.8495], ["Nb", 0.344, 0.3874, 0.6551], ["O", 0.48, 0.9996, 0.9635], ["O", 0.6026, 0.1951, 0.9056], ["O", 0.6913, 0.2591, 0.6779], ["O", 0.3981, 0.9893, 0.6787], ["O", 0.4157, 0.292, 0.9198], ["O", 0.1166, 0.9048, 0.6873], ["Nb", 0.4721, 0.1704, 0.9381], ["O", 0.6745, 0.8455, 0.624], ["O", 0.6234, 0.4256, 0.8594], ["O", 0.4868, 0.9985, 0.6247], ["Nb", 0.6818, 0.8902, 0.9254], ["O", 0.9282, 0.5819, 0.6708], ["O", 0.5666, 0.2454, 0.754], ["O", 0.6375, 0.0162, 0.7283], ["O", 0.3503, 0.9931, 0.9149], ["Nb", 0.8696, 0.4034, 0.6556], ["O", 0.1647, 0.3347, 0.9653], ["O", 0.8463, 0.0666, 0.9151], ["O", 0.67, 0.8479, 0.9646], ["Nb", 0.6623, 0.606, 0.8783], ["O", 0.6987, 0.7708, 0.7465], ["Nb", 0.7829, 0.1656, 0.7062], ["O", 0.8421, 0.6464, 0.9627], ["O", 0.2895, 0.7725, 0.8667], ["O", 0.4864, 0.4931, 0.6248], ["O", 0.3394, 0.1683, 0.7921], ["O", 0.2051, 0.2359, 0.7401], ["Zr", 0.0827, 0.0754, 0.7084], ["O", 0.4634, 0.3216, 0.672], ["O", 0.3304, 0.1533, 0.9665], ["O", 0.9522, 0.3223, 0.6767], ["Zr", 0.3006, 0.805, 0.9376], ["O", 0.376, 0.5306, 0.6819], ["O", 0.6801, 0.3262, 0.6253], ["Zr", 0.5381, 0.8491, 0.7559], ["O", 0.7815, 0.552, 0.9034], ["O", 0.2307, 0.7184, 0.6846], ["Nb", 0.7731, 0.3517, 0.7675], ["O", 0.4298, 0.6164, 0.7498], ["O", 0.9769, 0.4765, 0.8666], ["Nb", 0.3453, 0.4232, 0.9282], ["O", 0.8762, 0.3861, 0.9194], ["O", 0.4826, 0.5363, 0.9007], ["O", 0.6517, 0.2827, 0.8072], ["O", 0.9814, 0.9833, 0.6239], ["O", 0.0055, 0.0248, 0.964], ["O", 0.9933, 0.484, 0.6228], ["Zr", 0.2952, 0.4377, 0.7217], ["O", 0.7354, 0.5431, 0.7551], ["O", 0.5124, 0.8716, 0.9108], ["O", 0.8371, 0.6753, 0.6244]]}, "definitions": "The barrier for holes is the channel's valence edge less the insulator's, and that for electrons is the insulator's conduction edge less the channel's. By our own rule, the glass's valence edge passes over one filled level for every 20 anions, which in oxides usually puts it 0.2 to 0.7 eV under the highest, and with nitrogen can put it further. Its conduction edge passes over up to as many empty levels that are spread over fewer than ten atoms.", "run_times": ["r²SCAN and HSE06 on the channel's crystal (8 atoms): 8 s on 16 vCPUs (Intel Xeon).", "melt, quench and vibrations of the glass with PET-MAD, 6 runs (99 atoms): 1,714 to 1,851 s each on 4 vCPUs (AMD EPYC).", "r²SCAN relaxation of the glass in the DFT code, 6 runs (99 atoms): 218 to 491 s each on 16 vCPUs (Intel Xeon).", "levels of the glass in the DFT code, once with HSE06 and twice with dielectric-dependent PBE0, 6 runs (99 atoms): 232 to 501 s each on 16 vCPUs (AMD EPYC, Intel Xeon).", "melt and quench of the insulator on the channel with PET-MAD, 10 runs (279 atoms): 775 to 1,324 s each on 16 vCPUs (AMD EPYC, Intel Xeon).", "r²SCAN relaxation of the stack in the DFT code, 10 runs (375 atoms): 200 to 402 s each on 16 vCPUs (AMD EPYC, Intel Xeon)."]}